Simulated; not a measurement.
{"formula": "HfV3O9", "space_group": "Cc", "property": "surface energy and band edges", "of": {"face": "(1 1 0)", "terminations": ["O, with V at 0.26 Å beneath it as cut", "O, with O at 0.19 Å, O at 0.55 Å and V at 0.92 Å beneath it as cut"]}, "method": {"name": "r²SCAN+U (U = 1 eV on V) on a slab", "program": "dft"}, "notes": ["The cut breaks 4.2 V–O (1.68 to 1.78 Å) and 2.8 Hf–O (2.06 to 2.10 Å) bonds per nm², for the two new faces together.", "The slab's two sides differ, so its energy and stress are their means, and any pair of numbers is in the order of the terminations.", "With a U, the d or f electrons at a face may have several states, and no other was sought.", "The slab is bare and stoichiometric. A learned potential (PET-OMat) chose its cut.", "The values leave out spin–orbit coupling.", "The remaining notes are on the crystal's structure and ground state.", "r²SCAN+U can choose the wrong magnetic order, or give one to a crystal that really has none.", "A U can give moments to a compound with one d electron that really has none, as it does the metal SrVO₃, and VO₂, whose ions really pair."], "caution": "Some of these results are doubtful; see the notes after them.", "values": {"mean_surface_energy_J_per_m2": null, "ionisation_energy_eV": null, "electron_affinity_eV": null}, "structure": {"cell": {"a": 14.562, "b": 7.153, "c": 10.452, "beta": 126.57}, "sites": [["Hf", "4a", 0, 0.2433, 0], ["V", "4a", 0.1284, 0.4064, 0.8181], ["V", "4a", 0.2543, 0.0413, 0.7553], ["V", "4a", 0.3645, 0.3987, 0.6746], ["O", "4a", 0.0259, 0.3536, 0.8425], ["O", "4a", 0.091, 0.4554, 0.1606], ["O", "4a", 0.1451, 0.0828, 0.1007], ["O", "4a", 0.2005, 0.192, 0.8217], ["O", "4a", 0.2467, 0.4907, 0.5038], ["O", "4a", 0.3242, 0.1715, 0.6953], ["O", "4a", 0.3497, 0.1072, 0.4005], ["O", "4a", 0.4042, 0.4695, 0.3333], ["O", "4a", 0.4708, 0.3779, 0.6549]], "relaxed_in": "r²SCAN+U (U = 1 eV on V)", "starting_structure": "a calculated one from the Alexandria database", "slab": {"atoms": 78, "thickness_A": 18.3, "surface_cell": {"a": 8.11, "b": 9.19, "gamma": 105.9}}}, "ground_state": {"method": "r²SCAN+U", "program": "dft", "energy_above_hull_meV_per_atom": 51, "magnetic_order": "ferromagnetic", "kind_of_order_is_decided_in_this_method": false}, "notes_on_the_results": {"notes": ["Those differ slightly, which adds to the error of any difference between the runs, and can by itself fail a check.", "As cut, the slab has an electric field inside, from a polar cut or from charge that passes between its sides, and it wasn't relaxed. Another termination of this face needn't have one. Such a field tilts a slab's levels, and makes its energy depend on its thickness. So its figures are unreliable, and none is given as a value.", "The remaining notes are on the crystal's structure and ground state.", "The magnetic order is undecided, since the lowest states are too close to rank with confidence."], "on_the_method": {"known_error": "None applies, since it gives no value."}}, "run_times": {"this_property": ["The learned potential PET-OMat, first guess at the structure, which DFT may not use (26 atoms): 10 s on 4 vCPUs (Intel Xeon).", "The learned potential PET-OMat, screening and relaxations of candidate slabs, 5 runs: from 2.2 min (at most 96 atoms, 1 face) to 14 min (at most 96 atoms, 12 faces) on 16 vCPUs (AMD EPYC), summing to 30 min.", "r²SCAN+U single point, 3 runs (spin-polarised, cell with vacuum): from 32 min (78 atoms, 16 k-points) to 58 min (78 atoms, 48 k-points) on 32 vCPUs, summing to 2.3 h.", "r²SCAN+U single point (78 atoms, 12 k-points, spin-polarised, cell with vacuum): 49 min on 16 vCPUs (AMD EPYC).", "r²SCAN+U single point, 17 runs (spin-polarised): from 29 s (26 atoms, 72 k-points) to 36 min (78 atoms, 42 k-points, cell with vacuum) on 16 vCPUs (AMD EPYC), summing to 2.2 h.", "r²SCAN+U single point (130 atoms, 35 k-points, spin-polarised, cell with vacuum): 44 min on 32 vCPUs (AMD EPYC).", "r²SCAN+U relaxation in a fixed cell, 5 runs (spin-polarised): from 2.6 min (26 atoms, 96 k-points, 9 steps) to 7.4 min (78 atoms, 15 k-points, cell with vacuum, 6 steps) on 16 vCPUs (AMD EPYC), summing to 25 min.", "r²SCAN+U relaxation in a fixed cell (52 atoms, 9 k-points, spin-polarised, cell with vacuum, 21 steps): 76 min on 16 vCPUs (AMD EPYC).", "r²SCAN+U single point with band energies, 2 runs (spin-polarised): 22 s (26 atoms, 45 k-points, bands at 1 k-point) and 4.5 min (78 atoms, 16 k-points, bands at 17 k-points, cell with vacuum) on 16 vCPUs (AMD EPYC).", "r²SCAN+U single point with band energies (26 atoms, 18 k-points, bands at 1 k-point, spin-polarised): 33 s on 4 vCPUs (AMD EPYC).", "HSE06 single point with band energies (26 atoms, 18 k-points, bands at 2 k-points, spin-polarised): 91 s on 16 vCPUs (AMD EPYC).", "HSE06 single point, unfinished (52 atoms, 4 k-points, spin-polarised, cell with vacuum): 20 h on 16 vCPUs (AMD EPYC).", "Together these used 502 vCPU-hours.", "These runs were for 5 cuts of its faces together."]}}